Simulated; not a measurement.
{"formula": "BaMgO2", "space_group": "Cmcm", "property": "lattice thermal conductivity", "of": {"temperature_K": 300}, "method": {"name": "the phonons' Boltzmann equation with three-phonon, four-phonon and isotope scattering, and wave-like tunnelling between branches, on forces from r²SCAN", "program": "The DFT code, phono3py 4.13 and FourPhonon 1.3, with our own scripts for the force constants", "known_error": "In our test of r²SCAN near 300 K on 44 crystals that are bonded in three dimensions, it lay typically 13% above single crystals' measured values and 50% above polycrystals', and one in ten was off by a factor of 2."}, "notes": ["The crystal is taken as perfectly ordered, and any mixing of its elements on one kind of site, as in a solid solution, would usually lower the conductivity, and greatly if their masses differ widely.", "The conductivity is a mean over directions, for the perfect lattice as it is at 0 K, whether or not that survives to this temperature.", "The force constants were fitted to the forces in 140 randomly displaced supercells, with Born charges found by perturbation theory with r²SCAN.", "The strongest bonds set the cubic forces' share, which says little of a loosely held atom.", "The carriers' medians are weighted by the heat that each mode carries, and that of the free path needn't be the product of the other two. These medians follow whichever modes still carry the heat, so more scattering can raise them.", "Branches are counted from the lowest at each wavevector.", "The phonons' mesh has 1,350 wavevectors, and a listed mode's share of the heat is that of all its equivalent wavevectors together. The modes nearest Γ also stand for the longer waves that the mesh misses, so their shares, and those of the lowest frequencies, depend on the mesh.", "Tunnelling between branches is in the conductivity, and is left out of the shares of the heat and of the medians.", "An element's sites are numbered in the order in which the structure lists them.", "Wavevectors q are in the reciprocal axes of the conventional cell. After ≡ comes the shortest equivalent one.", "The remaining notes are on the crystal's structure and ground state.", "The gap in r²SCAN is typically 20 to 30% too narrow, by our tests."], "caution": "The crystal's structure or ground state is in some doubt; see the notes after the results.", "values": {"conductivity_W_per_m_K": 6.8, "conductivity_by_axis_W_per_m_K": {"a": 8.2, "b": 5.1, "c": 7.0}, "isotopically_pure_conductivity_W_per_m_K": 6.8, "conductivity_in_100_nm_grains_W_per_m_K": 4.8, "conductivity_by_axis_within_one_100_nm_grain_W_per_m_K": {"a": 6.3, "b": 3.1, "c": 5.1}, "frequency_below_which_heat_is_carried_in_100_nm_grains_cm-1": {"50%": 109, "90%": 394}, "percent_of_heat_by_the_lowest_three_branches_in_100_nm_grains": 44, "lattice_thermal_diffusivity_mm2_per_s": 3.1, "isochoric_heat_capacity_MJ_per_m3_K": 2.18, "heat_carriers": {"median_free_path_nm": 21, "median_speed_km_per_s": 2.9, "median_lifetime_ps": 8.0, "percent_of_heat_capacity_that_carries_half_the_heat": 1.8}, "frequency_below_which_heat_is_carried_cm-1": {"50%": 67, "90%": 363}, "percent_of_heat_by_frequency_cm-1": {"0 to 50": 38, "50 to 100": 24, "100 to 150": 8, "150 to 200": 4, "200 to 250": 6, "250 to 300": 5, "300 to 350": 4, "350 to 400": 4, "400 to 450": 2, "over 450": 4}, "percent_of_heat_by_branch": {"1": 15, "2": 25, "3": 19, "4": 3, "5": 4, "6": 3, "7 to 24": 31}, "modes_that_carry_the_most_heat": [{"branch": 3, "at": "q = (0, 1/5, 0)", "equivalent_wavevectors": 2, "frequency_cm-1": 33, "speed_km_per_s": 5.8, "lifetime_ps": 92, "percent_of_heat": 3.8}, {"branch": 2, "at": "q = (1/15, 1/5, 0)", "equivalent_wavevectors": 4, "frequency_cm-1": 27, "speed_km_per_s": 3.2, "lifetime_ps": 100, "percent_of_heat": 2.6}, {"branch": 1, "at": "q = (1/15, 1/5, 1/9)", "equivalent_wavevectors": 8, "frequency_cm-1": 32, "speed_km_per_s": 3.1, "lifetime_ps": 51, "percent_of_heat": 2.1}, {"branch": 3, "at": "q = (1/15, 0, 0)", "equivalent_wavevectors": 2, "frequency_cm-1": 37, "speed_km_per_s": 5.6, "lifetime_ps": 45, "percent_of_heat": 2.1}, {"branch": 2, "at": "q = (0, 1/5, 1/9)", "equivalent_wavevectors": 4, "frequency_cm-1": 29, "speed_km_per_s": 3.4, "lifetime_ps": 76, "percent_of_heat": 2.0}, {"branch": 3, "at": "q = (0, 1/5, 1/9)", "equivalent_wavevectors": 4, "frequency_cm-1": 43, "speed_km_per_s": 5.0, "lifetime_ps": 29, "percent_of_heat": 1.7}, {"branch": 3, "at": "q = (1/15, 0, 1/9)", "equivalent_wavevectors": 4, "frequency_cm-1": 48, "speed_km_per_s": 5.1, "lifetime_ps": 24, "percent_of_heat": 1.6}, {"branch": 3, "at": "q = (0, 0, 1/9)", "equivalent_wavevectors": 2, "frequency_cm-1": 35, "speed_km_per_s": 5.3, "lifetime_ps": 38, "percent_of_heat": 1.5}], "heat_capacity_weighted_anharmonic_linewidth_percent_of_frequency": 2.2, "cubic_forces_at_classical_thermal_displacements_percent_of_harmonic": 18, "four_phonon_percent_of_heat_carrying_phonons_scattering": 14, "tunnelling_percent_of_conductivity": 4}, "structure": {"cell": {"a": 3.484, "b": 12.075, "c": 5.985}, "sites": [["Ba", "4c", 0, 0.3717, 0.25], ["Mg", "4c", 0, 0.1039, 0.25], ["O", "4a", 0, 0, 0], ["O", "4c", 0, 0.6887, 0.25]], "relaxed_in": "r²SCAN", "starting_structure": "a calculated one from the Open Quantum Materials Database"}, "ground_state": {"method": "r²SCAN", "program": "dft", "energy_above_hull_meV_per_atom": 72, "magnetic_order": "none"}, "notes_on_the_results": {"notes": ["The conductivity would be 18% higher without four-phonon scattering, and 1% lower in the relaxation-time approximation.", "Our own correction for the longest sound waves, which phono3py's mesh samples poorly, gives 10% of the conductivity.", "The grains' walls are taken to scatter every phonon. The conductivity in grains includes 0.29 W/(m K) of tunnelling, which was calculated again with the walls' scattering added to the modes' widths. The values by axis within one grain include tunnelling.", "Tunnelling isn't calculated again for the mean values without four-phonon scattering and with one isotope of each element, but is held at 0.29 W/(m K).", "By the fitted force constants, the lowest optical mode at Γ is 78 cm⁻¹, moving the atoms mostly along a, with 100% of its kinetic energy on Ba; and the lowest mode of the waves that double the cell, at the zone-boundary point q = (1, 0, 0) ≡ (0, 1, 0), is 32 cm⁻¹, moving the atoms mostly along c, with 81% of its kinetic energy on Ba and 11% on O (11% on O1). Under 40 cm⁻¹ the fit can be off by tens of cm⁻¹, and can hide a weak instability. A mode can be low because its atoms are heavy, so these shares needn't show which atom is held most loosely.", "A separate calculation of its harmonic spectrum, by frozen waves, found no imaginary mode at its own wavevectors.", "The remaining notes are on the crystal's structure and ground state.", "The crystal's relaxation began in space group Pnma with 16 atoms in the primitive cell, and ended within 0.03 Å of the higher symmetry of space group Cmcm.", "Another structure of this formula, one from the Materials Project in space group P3_121, lies 17 meV per atom below the crystal."]}, "run_times": {"this_property": ["Drawing of randomly displaced supercells: 1 s on 4 vCPUs (AMD EPYC).", "r²SCAN single point, 142 runs: from 7 s (24 atoms, 2×2×2 k-mesh) to 23 s (40 atoms, 2×2×2 k-mesh) on 4 vCPUs (AMD EPYC), summing to 34 min.", "r²SCAN single point, 2 runs (40 atoms, 12 k-points): 9 to 12 s each on 16 vCPUs (AMD EPYC).", "r²SCAN DFPT permittivity and Born charges with their ground state (8 atoms, 80 k-points, further k-points of its own for the field's response): 18 s on 4 vCPUs (AMD EPYC).", "phono3py and FourPhonon, phonon Boltzmann transport with three-phonon scattering and randomly sampled four-phonon processes, after a fit of force constants to given forces (8 atoms, 1,350 three-phonon q-points): 3.6 min on 16 vCPUs (AMD EPYC).", "Together these used 3.3 vCPU-hours."]}}